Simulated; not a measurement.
{"formula": "Ba2NiTe4O10Cl2", "space_group": "P-1", "property": "infrared spectrum", "method": {"name": "r²SCAN+U (U = 2.4 eV on Ni), from the harmonic vibrations at Γ and the Born charges, with those charges from Berry phases, and with the electronic permittivity in HSE06", "program": "dft", "known_error": "In our tests of r²SCAN on 200 measured infrared and Raman lines of 41 crystals, half of the frequencies were within 1.6% and nine in ten within 7%, soft ones worst, but no intensity was compared with a measurement; none of those tests was on a magnet."}, "notes": ["In our tests HSE06's electronic permittivity was 5% below the measured one in MnO, and 7 to 25% below PBEsol+U's in four oxides.", "By symmetry, the optical modes are 27Ag, seen in Raman spectra alone; and 27Au, seen in infrared spectra alone.", "Only a few kinds of bond are examined in naming a mode's motion, so it may also stretch others.", "The lines are at their harmonic, transverse frequencies. Stability away from Γ wasn't calculated. Intensities are areas, averaged over directions and for a mole of the formula as it's written. A relative one has the largest as 100, and is null where symmetry forbids the line. Only the main shares of the kinetic energy are given.", "The values leave out spin–orbit coupling.", "The remaining notes are on the crystal's structure and ground state.", "In our tests on oxides of divalent Mn or Ni, the gap in r²SCAN with a U was mostly too narrow, by up to 1.8 eV.", "r²SCAN+U can choose the wrong magnetic order, or give one to a crystal that really has none."], "caution": "Some of these results are doubtful; see the notes after them.", "values": {"infrared_active_lines": 27, "strongest_line_cm-1": 573, "its_intensity_km_per_mol": 2031, "total_intensity_km_per_mol": 11986, "highest_polar_longitudinal_frequency_cm-1": 774, "lines": [{"frequency_cm-1": 56, "symmetry": "Au", "relative_intensity": 3, "raman_active": false, "kinetic_energy": "Te 36%, Ba 30%, O 17%"}, {"frequency_cm-1": 61, "symmetry": "Ag", "relative_intensity": null, "raman_active": true, "kinetic_energy": "Ba 57%, Te 23%, O 18%"}, {"frequency_cm-1": 69, "symmetry": "Au", "relative_intensity": 4, "raman_active": false, "kinetic_energy": "Te 36%, Ba 27%, Cl 15%"}, {"frequency_cm-1": 76, "symmetry": "Ag", "relative_intensity": null, "raman_active": true, "kinetic_energy": "Te 40%, Ba 39%"}, {"frequency_cm-1": 89, "symmetry": "Au", "relative_intensity": 24, "raman_active": false, "kinetic_energy": "Te 47%, Ba 23%, Cl 16%"}, {"frequency_cm-1": 90, "symmetry": "Ag", "relative_intensity": null, "raman_active": true, "kinetic_energy": "Te 44%, Ba 33%, O 21%"}, {"frequency_cm-1": 100, "symmetry": "Ag", "relative_intensity": null, "raman_active": true, "kinetic_energy": "Te 49%, Cl 21%, Ba 16%"}, {"frequency_cm-1": 102, "symmetry": "Au", "relative_intensity": 8, "raman_active": false, "kinetic_energy": "Ba 40%, Te 37%, O 16%"}, {"frequency_cm-1": 102, "symmetry": "Ag", "relative_intensity": null, "raman_active": true, "kinetic_energy": "Ba 51%, Te 21%, Cl 16%"}, {"frequency_cm-1": 105, "symmetry": "Ag", "relative_intensity": null, "raman_active": true, "kinetic_energy": "Cl 39%, Ba 24%, Te 21%"}, {"frequency_cm-1": 111, "symmetry": "Au", "relative_intensity": 6, "raman_active": false, "kinetic_energy": "Te 43%, Ba 26%, O 22%"}, {"frequency_cm-1": 114, "symmetry": "Ag", "relative_intensity": null, "raman_active": true, "kinetic_energy": "Te 45%, Ba 36%, O 16%"}, {"frequency_cm-1": 119, "symmetry": "Ag", "relative_intensity": null, "raman_active": true, "kinetic_energy": "Te 42%, Cl 32%, O 22%"}, {"frequency_cm-1": 124, "symmetry": "Au", "relative_intensity": 1, "raman_active": false, "kinetic_energy": "Cl 43%, Te 22%, Ba 20%"}, {"frequency_cm-1": 136, "symmetry": "Au", "relative_intensity": 31, "raman_active": false, "kinetic_energy": "Ba 30%, O 30%"}, {"frequency_cm-1": 136, "symmetry": "Au", "relative_intensity": 0, "raman_active": false, "kinetic_energy": "Cl 41%, Te 31%"}, {"frequency_cm-1": 138, "symmetry": "Ag", "relative_intensity": null, "raman_active": true, "kinetic_energy": "Cl 37%, O 27%, Te 20%"}, {"frequency_cm-1": 140, "symmetry": "Au", "relative_intensity": 7, "raman_active": false, "kinetic_energy": "Te 44%, O 24%, Cl 18%"}, {"frequency_cm-1": 152, "symmetry": "Ag", "relative_intensity": null, "raman_active": true, "kinetic_energy": "Te 66%"}, {"frequency_cm-1": 157, "symmetry": "Au", "relative_intensity": 2, "raman_active": false, "kinetic_energy": "Cl 46%, Ni 26%"}, {"frequency_cm-1": 168, "symmetry": "Au", "relative_intensity": 6, "raman_active": false, "kinetic_energy": "O 83%"}, {"frequency_cm-1": 182, "symmetry": "Ag", "relative_intensity": null, "raman_active": true, "kinetic_energy": "Te 35%, O 35%, Cl 22%"}, {"frequency_cm-1": 186, "symmetry": "Ag", "relative_intensity": null, "raman_active": true, "kinetic_energy": "Cl 85%"}, {"frequency_cm-1": 193, "symmetry": "Au", "relative_intensity": 16, "raman_active": false, "kinetic_energy": "O 43%, Cl 28%, Ni 17%"}, {"frequency_cm-1": 201, "symmetry": "Au", "relative_intensity": 14, "raman_active": false, "kinetic_energy": "Ni 39%, Cl 33%, O 20%"}, {"frequency_cm-1": 202, "symmetry": "Ag", "relative_intensity": null, "raman_active": true, "kinetic_energy": "Te 50%, O 40%"}, {"frequency_cm-1": 212, "symmetry": "Ag", "relative_intensity": null, "raman_active": true, "kinetic_energy": "O 60%, Te 39%"}, {"frequency_cm-1": 227, "symmetry": "Au", "relative_intensity": 4, "raman_active": false, "kinetic_energy": "O 50%, Ni 31%"}, {"frequency_cm-1": 239, "symmetry": "Ag", "relative_intensity": null, "raman_active": true, "kinetic_energy": "O 84%"}, {"frequency_cm-1": 256, "symmetry": "Au", "relative_intensity": 96, "raman_active": false, "kinetic_energy": "O 66%, Ni 27%"}, {"frequency_cm-1": 270, "symmetry": "Au", "relative_intensity": 46, "raman_active": false, "kinetic_energy": "O 48%, Ni 40%"}, {"frequency_cm-1": 309, "symmetry": "Ag", "relative_intensity": null, "raman_active": true, "kinetic_energy": "O 85%"}, {"frequency_cm-1": 321, "symmetry": "Au", "relative_intensity": 26, "raman_active": false, "kinetic_energy": "O 84%"}, {"frequency_cm-1": 332, "symmetry": "Ag", "relative_intensity": null, "raman_active": true, "kinetic_energy": "O 95%"}, {"frequency_cm-1": 341, "symmetry": "Ag", "relative_intensity": null, "raman_active": true, "kinetic_energy": "O 88%"}, {"frequency_cm-1": 347, "symmetry": "Au", "relative_intensity": 9, "raman_active": false, "kinetic_energy": "O 88%"}, {"frequency_cm-1": 366, "symmetry": "Au", "relative_intensity": 5, "raman_active": false, "kinetic_energy": "O 88%"}, {"frequency_cm-1": 366, "symmetry": "Ag", "relative_intensity": null, "raman_active": true, "kinetic_energy": "O 94%"}, {"frequency_cm-1": 369, "symmetry": "Ag", "relative_intensity": null, "raman_active": true, "kinetic_energy": "O 92%"}, {"frequency_cm-1": 406, "symmetry": "Au", "relative_intensity": 14, "raman_active": false, "kinetic_energy": "O 90%"}, {"frequency_cm-1": 425, "symmetry": "Au", "relative_intensity": 1, "raman_active": false, "kinetic_energy": "O 90%"}, {"frequency_cm-1": 437, "symmetry": "Ag", "relative_intensity": null, "raman_active": true, "kinetic_energy": "O 95%"}, {"frequency_cm-1": 456, "symmetry": "Au", "relative_intensity": 16, "raman_active": false, "kinetic_energy": "O 82%"}, {"frequency_cm-1": 470, "symmetry": "Ag", "relative_intensity": null, "raman_active": true, "kinetic_energy": "O 94%"}, {"frequency_cm-1": 573, "symmetry": "Au", "relative_intensity": 100, "raman_active": false, "kinetic_energy": "O 93%", "motion": "stretches Te–O"}, {"frequency_cm-1": 629, "symmetry": "Ag", "relative_intensity": null, "raman_active": true, "kinetic_energy": "O 93%", "motion": "stretches Te–O"}, {"frequency_cm-1": 640, "symmetry": "Ag", "relative_intensity": null, "raman_active": true, "kinetic_energy": "O 92%", "motion": "stretches Te–O"}, {"frequency_cm-1": 650, "symmetry": "Au", "relative_intensity": 21, "raman_active": false, "kinetic_energy": "O 88%", "motion": "stretches Te–O"}, {"frequency_cm-1": 654, "symmetry": "Ag", "relative_intensity": null, "raman_active": true, "kinetic_energy": "O 93%", "motion": "stretches Te–O"}, {"frequency_cm-1": 663, "symmetry": "Au", "relative_intensity": 82, "raman_active": false, "kinetic_energy": "O 91%", "motion": "stretches Te–O"}, {"frequency_cm-1": 739, "symmetry": "Ag", "relative_intensity": null, "raman_active": true, "kinetic_energy": "O 92%", "motion": "stretches Te–O"}, {"frequency_cm-1": 740, "symmetry": "Au", "relative_intensity": 36, "raman_active": false, "kinetic_energy": "O 92%", "motion": "stretches Te–O"}, {"frequency_cm-1": 756, "symmetry": "Au", "relative_intensity": 11, "raman_active": false, "kinetic_energy": "O 91%", "motion": "stretches Te–O"}, {"frequency_cm-1": 762, "symmetry": "Ag", "relative_intensity": null, "raman_active": true, "kinetic_energy": "O 91%", "motion": "stretches Te–O"}]}, "structure": {"cell": {"a": 5.531, "b": 7.846, "c": 8.992, "alpha": 92.51, "beta": 101.71, "gamma": 111.06}, "sites": [["Ba", "2i", 0.2875, 0.1661, 0.3883], ["Ni", "1a", 0, 0, 0], ["Te", "2i", 0.0478, 0.6267, 0.362], ["Te", "2i", 0.4725, 0.8129, 0.1024], ["Cl", "2i", 0.1449, 0.3323, 0.0897], ["O", "2i", 0.1352, 0.8373, 0.4951], ["O", "2i", 0.1621, 0.0725, 0.8154], ["O", "2i", 0.2363, 0.5104, 0.4963], ["O", "2i", 0.3759, 0.0221, 0.1144], ["O", "2i", 0.4032, 0.7569, 0.3037]], "relaxed_in": "r²SCAN+U (U = 2.4 eV on Ni)", "starting_structure": "a calculated one from the Open Quantum Materials Database"}, "ground_state": {"method": "r²SCAN+U", "program": "dft", "energy_above_hull_meV_per_atom": 0, "magnetic_order": "antiferromagnetic"}, "notes_on_the_results": {"notes": ["The second strongest line, at 256 cm⁻¹, is 96% as strong as the strongest, so a small error could make them change places.", "The Born charges, as means over directions and each element's atoms, are 2.80 for Ba, 2.04 for Ni, 3.79 for Te, −1.38 for Cl and −2.00 for O. A line's dipole needn't follow from the mean Born charges, since their principal values run from 1.39 to 2.67 for Ni, from 2.06 to 5.96 for Te, from −1.69 to −1.10 for Cl and from −4.87 to −0.90 for O."]}, "run_times": {"this_property": ["r²SCAN+U finite-difference Γ-point phonons with their ground state (38 atoms, 18 k-points, spin-polarised): 25 min on 16 vCPUs (AMD EPYC).", "r²SCAN+U single point with Berry-phase polarisation, 58 runs (38 atoms, 18 k-points, spin-polarised): 19 to 58 s each on 16 vCPUs (AMD EPYC), summing to 42 min.", "HSE06 single point (38 atoms, 6 k-points, spin-polarised): 54 s on 16 vCPUs (AMD EPYC).", "HSE06 DFPT permittivity and Born charges with their ground state (38 atoms, 6 k-points, further k-points of its own for the field's response, spin-polarised): 9.3 min on 32 vCPUs (AMD EPYC).", "Together these used 23 vCPU-hours."]}}